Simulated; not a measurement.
{"material": "amorphous Si₉₄Ge₆ oxide", "family": "silicate glasses and oxynitrides", "design": {"base": "Si", "second": "Ge", "second_percent": 6, "third": null, "third_percent": 0, "fourth": null, "fourth_percent": 0, "nitrogen": 0}, "nominal_atomic_percent": {"Ge": 2.0, "O": 66.67, "Si": 31.33}, "method": "One cell of this glass, which learned potentials quenched from the melt and DFT then relaxed. One cell's values scatter about the glass's. Springs kept the hot anions from pairing. So fast a quench leaves more disorder than a real glass has, and the composition may really crystallise or unmix. VASP then calculated the cells in r²SCAN+rVV10 at one k-point, without spin. A cell counts as relaxed if no force is over 0.15 eV/Å. A learned potential proposes how the ions follow a strain or a field, and directions in which it slides are pinned. That can leave one cell's modulus a fifth too high. The moduli are Voigt's averages, an upper bound. Neighbours are counted within 1.32 times the cation's usual distance to its three nearest anions, and their means are over the cations. The mean bond length averages each kind of bond's median. The formation energy is from the elements' crystals and molecules, whose runs had their own cutoff and k-meshes, with no correction. The electrons' responses are plain r²SCAN's. The spectrum is of independent electrons on a finer mesh, with the empty bands raised by HSE06's shift. Tauc's line is fitted where α is 30,000 to 200,000 per cm, and no gap is given where it ends well below the cells' lowest transitions. The index is at 633 nm, from ε∞ in a finite field, with that spectrum's dispersion.", "check_against_measurements": {"summary": "Against measurements on dense films and bulk glasses of oxides and oxynitrides, this method's mean error, and its root-mean-square error in a change, were: density 1% low and 5% (45 cases); Young's modulus 18% low and 21% (29 cases); index 1% high and 3% (34 cases); dielectric constant κ 3% low and 37% (76 cases); Tauc gap 13% low and 23% (31 cases, and 1 with no value). Over amorphous materials of all sorts, they were 1% high and 2% for 50 bond lengths, and 1% high and 13% for 53 coordination numbers. No formation energy or thermal conductivity was compared.", "properties": {"density": {"bar": "met", "least_change_taken_as_resolved": "12%"}, "Young's modulus": {"bar": "missed, with an error in a change of 21% (23% among films), against a bar of 11% and 64% for predicting no change", "least_change_taken_as_resolved": "26%"}, "refractive index": {"bar": "missed, with an error in a change of 4.1% among films, against a bar of 3.5% and 19% for predicting no change", "least_change_taken_as_resolved": "7%"}, "dielectric constant κ": {"bar": "missed, with an error in a change of 37% (45% among films), against a bar of 15% and 90% for predicting no change", "least_change_taken_as_resolved": "57%"}, "Tauc gap": {"bar": "missed, with an error in a change of 23%, against a bar of 9% and 39% for predicting no change", "least_change_taken_as_resolved": "26%"}, "mean bond length": {"bar": "missed, with an error in a change of 2.7% among films, against a bar of 2% and 22% for predicting no change", "least_change_taken_as_resolved": "4%"}, "mean coordination number": {"bar": "missed, with an error in a change of 13% (15% among films), against a bar of 10% and 69% for predicting no change", "least_change_taken_as_resolved": "17%"}}}, "atoms_in_the_cell": {"Ge": 2, "O": 66, "Si": 31}, "density_g_per_cm3": 2.128, "youngs_modulus_gpa": 53.7, "mean_coordination": 4.0, "mean_bond_length_angstrom": 1.628, "formation_energy_ev_per_atom": -2.887, "static_dielectric_constant": 3.496, "refractive_index": 1.433, "tauc_gap_ev": 6.905, "bulk_modulus_gpa": 35.61, "shear_modulus_gpa": 21.503, "electronic_dielectric_constant": 2.034, "hse06_gap_between_levels_at_gamma_ev": 6.972, "failures": [], "structure_from_the_learned_potential": {"cubic_cell_side_angstrom": 11.761, "positions_angstrom": {"Ge": [[7.935, 1.49, 7.892], [9.535, 7.787, 9.009]], "O": [[4.705, 6.98, 7.683], [6.879, 3.504, 2.196], [9.069, 2.664, 0.754], [5.384, 11.28, 11.419], [6.353, 1.645, 8.697], [2.681, 2.658, 8.909], [5.085, 5.152, 0.99], [2.611, 8.881, 0.983], [7.631, 6.901, 5.402], [2.822, 8.415, 3.49], [0.135, 4.863, 4.047], [6.873, 8.498, 3.497], [7.128, 6.532, 11.248], [0.107, 6.424, 6.255], [3.649, 1.161, 4.228], [7.376, 8.718, 0.877], [1.579, 11.037, 0.154], [2.863, 2.517, 6.32], [5.052, 7.336, 5.073], [10.464, 6.409, 9.533], [2.519, 11.637, 6.246], [9.586, 3.492, 4.626], [1.703, 4.695, 7.517], [3.608, 9.151, 6.408], [0.985, 9.365, 10.062], [8.064, 2.624, 6.578], [1.296, 7.258, 8.38], [10.657, 2.819, 6.931], [2.106, 1.808, 2.092], [10.219, 4.852, 11.575], [0.716, 9.781, 2.507], [6.912, 3.733, 11.399], [9.843, 4.561, 2.271], [1.278, 9.705, 5.102], [10.791, 8.804, 8.384], [6.982, 1.235, 0.78], [2.453, 4.082, 0.904], [6.421, 5.865, 3.312], [2.968, 6.42, 1.854], [6.021, 8.896, 10.394], [9.167, 5.037, 6.721], [0.355, 7.585, 3.849], [3.528, 9.786, 10.357], [5.657, 5.253, 9.576], [6.66, 5.321, 7.179], [8.366, 7.332, 7.813], [5.243, 10.905, 8.785], [4.867, 0.765, 6.631], [2.663, 6.728, 6.121], [9.955, 6.184, 4.363], [4.642, 1.093, 1.75], [4.962, 8.264, 1.84], [4.272, 4.339, 7.572], [1.34, 9.787, 7.622], [8.331, 4.874, 9.643], [0.26, 1.595, 8.905], [2.205, 0.094, 9.57], [2.898, 11.109, 2.461], [6.174, 10.698, 2.082], [9.385, 1.528, 8.852], [7.343, 11.689, 7.272], [1.611, 2.079, 11.201], [4.273, 4.258, 2.998], [10.734, 3.793, 9.323], [11.718, 3.069, 1.155], [8.645, 8.514, 10.32]], "Si": [[5.788, 4.674, 2.428], [7.987, 6.151, 6.777], [6.483, 7.148, 4.318], [5.828, 0.305, 7.844], [1.693, 1.623, 9.662], [7.276, 8.146, 11.127], [10.263, 3.736, 0.966], [6.957, 5.089, 10.516], [9.91, 4.979, 10.007], [5.801, 0.174, 1.078], [5.303, 5.489, 8.018], [1.909, 10.249, 1.51], [2.077, 10.496, 10.451], [3.576, 4.947, 1.645], [10.719, 2.419, 8.502], [1.527, 2.744, 0.903], [1.278, 8.88, 3.746], [2.246, 10.061, 6.337], [1.466, 6.249, 7.116], [2.87, 3.551, 7.57], [10.265, 4.68, 3.782], [6.353, 9.076, 2.079], [0.64, 8.739, 8.614], [7.448, 2.778, 0.836], [3.487, 1.098, 5.84], [3.4, 7.955, 2.041], [4.037, 7.578, 6.308], [5.076, 10.207, 10.244], [9.367, 3.508, 6.222], [11.552, 6.36, 4.681], [3.321, 0.897, 2.668]]}}, "structure_relaxed_by_dft": {"cubic_cell_side_angstrom": 11.737, "positions_angstrom": {"Ge": [[7.911, 1.486, 7.889], [9.518, 7.786, 8.989]], "O": [[4.696, 6.977, 7.672], [6.88, 3.489, 2.195], [9.064, 2.649, 0.751], [5.357, 11.248, 11.384], [6.326, 1.635, 8.697], [2.689, 2.637, 8.874], [5.089, 5.146, 0.991], [2.593, 8.854, 0.986], [7.623, 6.89, 5.396], [2.819, 8.408, 3.491], [0.122, 4.834, 4.061], [6.861, 8.495, 3.5], [7.137, 6.518, 11.233], [0.09, 6.424, 6.251], [3.663, 1.165, 4.208], [7.362, 8.712, 0.879], [1.576, 11.018, 0.163], [2.852, 2.527, 6.285], [5.038, 7.313, 5.057], [10.454, 6.41, 9.504], [2.51, 11.622, 6.212], [9.531, 3.485, 4.604], [1.685, 4.683, 7.505], [3.609, 9.143, 6.387], [0.961, 9.338, 10.065], [8.027, 2.625, 6.577], [1.295, 7.243, 8.377], [10.629, 2.796, 6.9], [2.087, 1.797, 2.089], [10.193, 4.846, 11.539], [0.707, 9.766, 2.519], [6.912, 3.725, 11.372], [9.825, 4.566, 2.255], [1.256, 9.655, 5.123], [10.771, 8.799, 8.347], [6.97, 1.226, 0.764], [2.469, 4.063, 0.894], [6.419, 5.856, 3.306], [2.97, 6.398, 1.867], [6.006, 8.861, 10.368], [9.157, 5.025, 6.712], [0.367, 7.544, 3.828], [3.508, 9.737, 10.335], [5.646, 5.251, 9.562], [6.646, 5.305, 7.165], [8.338, 7.319, 7.81], [5.219, 10.867, 8.757], [4.854, 0.776, 6.618], [2.649, 6.719, 6.112], [9.922, 6.18, 4.345], [4.618, 1.104, 1.716], [4.953, 8.248, 1.838], [4.257, 4.34, 7.556], [1.366, 9.78, 7.639], [8.32, 4.87, 9.602], [0.267, 1.585, 8.877], [2.211, 0.081, 9.553], [2.901, 11.081, 2.461], [6.146, 10.688, 2.079], [9.363, 1.535, 8.846], [7.325, 11.661, 7.257], [1.612, 2.074, 11.17], [4.275, 4.237, 3.001], [10.733, 3.792, 9.285], [11.703, 3.074, 1.149], [8.634, 8.512, 10.303]], "Si": [[5.79, 4.659, 2.431], [7.973, 6.136, 6.77], [6.476, 7.139, 4.313], [5.808, 0.3, 7.83], [1.7, 1.61, 9.633], [7.268, 8.133, 11.108], [10.246, 3.734, 0.956], [6.954, 5.082, 10.49], [9.901, 4.975, 9.968], [5.78, 0.176, 1.059], [5.29, 5.484, 8.005], [1.899, 10.226, 1.517], [2.067, 10.463, 10.437], [3.581, 4.931, 1.649], [10.701, 2.409, 8.475], [1.53, 2.737, 0.893], [1.269, 8.854, 3.752], [2.243, 10.048, 6.334], [1.452, 6.239, 7.108], [2.861, 3.548, 7.544], [10.229, 4.669, 3.771], [6.339, 9.069, 2.081], [0.639, 8.725, 8.605], [7.443, 2.764, 0.83], [3.482, 1.107, 5.817], [3.394, 7.936, 2.044], [4.028, 7.568, 6.293], [5.055, 10.167, 10.213], [9.335, 3.494, 6.204], [11.519, 6.341, 4.677], [3.315, 0.897, 2.655]]}}, "run_times": ["melt and quench on the learned potential PET-MAD-S 1.6 (with VASP's single points, to correct its pressure), 4 runs (99 atoms): 4,880 to 6,709 s each on 4 vCPUs (AMD EPYC).", "r²SCAN+rVV10 relaxation in VASP, 6 runs (99 atoms): 425 to 861 s each on 16 vCPUs (AMD EPYC, Intel Xeon).", "r²SCAN response to a field in VASP, 4 runs (99 atoms): 891 to 2,569 s each on 16 vCPUs (AMD EPYC, Intel Xeon).", "r²SCAN response to a field in VASP (again, by damped steps, as the Born charges had missed their sum rule), 3 runs (99 atoms): 1,258 to 3,330 s each on 16 vCPUs (AMD EPYC, Intel Xeon).", "r²SCAN+rVV10 force constants in VASP, 4 runs (99 atoms): 1,137 to 1,455 s each on 16 vCPUs (AMD EPYC).", "r²SCAN+rVV10 elastic constants in VASP, 6 runs (99 atoms): 1,456 to 2,765 s each on 16 vCPUs (AMD EPYC, Intel Xeon).", "HSE06 levels in VASP, 4 runs (99 atoms): 141 to 207 s each on 16 vCPUs (AMD EPYC, Intel Xeon).", "r²SCAN optical spectrum in VASP, 4 runs (99 atoms): 385 to 886 s each on 16 vCPUs (AMD EPYC, Intel Xeon).", "melt and quench on the learned potential PET-MAD-S 1.6, 2 runs (99 atoms): 3,041 to 4,512 s each on 4 vCPUs (Intel Xeon)."]}